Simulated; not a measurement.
{"formula": "ZnAl2O4", "space_group": "Fd-3m", "property": "relaxed structure and ground state", "method": {"name": "MS2", "program": "VASP 6.6.1", "in_general": "The crystal is relaxed with density functional theory in VASP, a plane-wave PAW code, using MS2, a meta-GGA functional, with spin. DFT starts from a learned potential's guess (PET-MAD or PET-OMat) where that lies near the starting structure, and from the starting structure too where the guess goes far. A few collinear magnetic orders are tried wherever a moment survives, and the relaxation keeps the starting symmetry unless such an order lowers it. All this is at 0 K, for perfectly ordered crystals, without zero-point energy, spin–orbit coupling, a Hubbard U or long-range dispersion forces. VASP gives the energies, forces and stresses, and our own optimiser moves the atoms and the cell, with the stress corrected for the finite cutoff. In our tests, runs on one structure settled in states up to 0.17 eV per atom apart, and volumes were up to 8% too small."}, "structure": {"origin_choice": 2, "cell": {"a": 8.073}, "sites": [["Zn", "8a", 0.125, 0.125, 0.125], ["Al", "16d", 0.5, 0.5, 0.5], ["O", "32e", 0.2641, 0.2641, 0.2641]], "relaxed_in": "MS2", "starting_structure": "a measured one from the Crystallography Open Database", "before_relaxation": {"space_group": "Fd-3m", "origin_choice": 2, "cell": {"a": 8.085}, "sites": [["Zn", "8a", 0.125, 0.125, 0.125], ["Al", "16d", 0.5, 0.5, 0.5], ["O", "32e", 0.2644, 0.2644, 0.2644]]}}, "values": {"volume_Å3_per_atom": 9.4, "density_g_per_cm3": 4.63, "formation_energy_eV_per_atom": -2.722, "band_gap_eV": 4.3, "least_direct_gap_eV": 4.3, "magnetic_order": "none"}, "measured": ["Measured at an unlisted temperature: a = 8.085 Å (Popovic et al., American Mineralogist, 2009; COD 9013642). The relaxed volume is 0.4% smaller. In the measured cell, the relaxed fractional coordinates put every atom within 0.01 Å of its measured place."], "notes_on_the_results": {"notes": ["Relaxed ZnAl₂O₄: space group Fd-3m, 14 atoms in the primitive cell, 9.40 Å³ per atom, 4.63 g/cm³", "Neighbours: Zn has 4 O at 1.95 Å [ZnO₄ tetrahedron]. Al has 6 O at 1.91 Å [AlO₆ octahedron, angles 83 to 97°]. O has 3 Al at 1.91 Å and 1 Zn at 1.95 Å. The shortest Al–Al distance is 2.85 Å, Zn–Al 3.35 Å and Zn–Zn 3.50 Å.", "Formation energy: −2.722 eV per atom, from hcp Zn (space group P6_3/mmc), fcc Al (space group Fm-3m) and O₂ molecules.", "Magnetism: no moments survive from a start with parallel spins.", "Band gap (MS2): 4.30 eV, direct, at Γ."]}, "run_times": {"this_calculation": ["VASP, MS2 single point, 2 runs (14 atoms): 3.4 min (6×6×6 k-mesh) and 3.4 min (4×4×4 k-mesh, spin-polarised, light settings) on 4 vCPUs (Intel Xeon).", "The learned potential PET-OMat, finite-difference Hessian to precondition DFT's relaxation (14 atoms): 11 s on 4 vCPUs (AMD EPYC).", "VASP, MS2 relaxation (14 atoms, 4×4×4 k-mesh, 3 steps): 3.9 min on 16 vCPUs (AMD EPYC).", "VASP, MS2 single point with band energies (14 atoms, 4×4×4 k-mesh, bands at 42 k-points): 8.3 min on 4 vCPUs (Intel Xeon).", "Together these used 2.0 vCPU-hours."]}}